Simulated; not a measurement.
{"formula": "CsH", "space_group": "Cmcm", "property": "band gap", "method": {"name": "HSE06, without phonons or spin–orbit coupling, but for the values that name the coupling", "program": "dft", "known_error": "In our tests on 150 semiconductors to which it gave 1 to 4 eV, HSE06 missed the measured gap by 0.3 eV on average, and was up to about 1 eV too narrow in ionic ones."}, "notes": ["HSE06's band edges were sought on its k-mesh, at points where the ground state's bands lie at or near their edges, and where its own levels pointed to a narrower gap. So a place that symmetry doesn't fix is usually taken from those bands, and is only rough.", "Coordinates of k are in the reciprocal axes of the conventional cell."], "caution": "The crystal's structure or ground state is in some doubt; see the notes after the results.", "values": {"band_gap_eV": 3.46, "gap_type": "indirect", "valence_top_at": "near k = (0, 1, 0.43)", "conduction_bottom_at": "near k = (0.44, 0, 0)", "least_direct_gap_eV": 3.55, "least_direct_gap_at": "near k = (0.47, 0, 0)", "band_gap_with_spin_orbit_eV": 3.46}, "measured": ["Measured on CsH (Fm-3m): band gap 4.4 eV (at zero pressure)."], "structure": {"cell": {"a": 3.911, "b": 11.507, "c": 5.014}, "sites": [["Cs", "4c", 0, 0.1208, 0.25], ["H", "4c", 0, 0.3891, 0.25]], "relaxed_in": "r²SCAN+rVV10", "starting_structure": "a calculated one from the Materials Cloud three-dimensional crystals database, as copied in the data set Massive Atomic Diversity"}, "ground_state": {"method": "r²SCAN+rVV10", "program": "dft", "energy_above_hull_meV_per_atom": 16, "band_gap_eV": 2.86, "magnetic_order": "none"}, "notes_on_the_results": {"notes": ["Spin–orbit coupling doesn't change the gap in r²SCAN on this structure, and so is taken not to change HSE06's.", "The remaining notes are on the crystal's structure and ground state.", "The crystal lies 16 meV per atom above another structure of this formula, one from the Materials Project in space group Pm-3m.", "Another structure of this formula, a measured one (COD 9008622) in space group Fm-3m, lies 9 meV per atom below the crystal."]}, "run_times": {"this_property": ["HSE06 single point with band energies (4 atoms, 72 k-points, bands at 7 k-points): 7 s on 16 vCPUs (AMD EPYC).", "r²SCAN single point, 2 runs (4 atoms): 5 s (72 k-points) and 8 s (320 k-points) on 4 vCPUs (AMD EPYC).", "r²SCAN single point with band energies, 3 runs (4 atoms, 72 k-points): from 5 s (bands at 116 k-points) to 6 s (bands at 18 k-points) on 4 vCPUs (AMD EPYC), summing to 17 s.", "r²SCAN+SOC single point with band energies (4 atoms, 72 k-points, with a search for the band edges over many further k-points): 6 s on 16 vCPUs (AMD EPYC).", "Together these used 5.5 vCPU-minutes.", "Of these, the runs added for a study of the band edges with spin–orbit coupling (methods run: r²SCAN, r²SCAN+SOC) used 3.6 vCPU-minutes.", "A calculation may also rest on runs that weren't added for it."]}}